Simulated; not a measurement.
{"formula": "Sc2MgAu4Al", "space_group": "R-3m", "property": "orbital make-up of the electronic states", "method": {"name": "r²SCAN, with Löwdin's projections of the states", "program": "our DFT code", "known_error": "In our tests on 61 crystals, our DFT code and VASP agreed within 0.05 eV on a centre and 1 point on a share nine times in ten, but another choice of orbitals often changes a share by 10 to 60% of itself, and typically moves a centre by 0.1 eV, or by 0.3 for an early metal's d and 0.7 for a metal's p."}, "notes": ["Our DFT code projects the states on free atoms' orbitals, made orthogonal by Löwdin's method, and our own script averages over energy, so counts and shares are approximate.", "A shell's centre is the mean energy of the middle 80% of its filled states, over all its element's atoms, and its marks are the means around their 10% and 90% points. Its count includes its share of the bonds, so a formally empty shell has one too.", "Energies are from the Fermi level, and states are counted down to −12 eV, or −17 for Sc 3d and Al 3p. A shell may have gaps between its marks, so its centre is a mean and needn't be a level. Weight in a distant band can pull a mark far out, and the centre too.", "Densities of states are of both spins, and are converged to about 5%, except beside narrow peaks and in dips. Those at the Fermi level are averaged over about 0.1 eV, so beside a steep edge they take in its tail.", "The rest of the states lies in shells that aren't named, such as most elements' outer s, or in no orbital, as between the atoms. Most metals' empty p shells aren't projected on, so their neighbours' counts and shares take in part of that weight.", "The d shell of Sc is wide enough to take in part of the neighbours' states, so its weight in the filled states and at the Fermi level can be too high.", "These states are calculated without spin–orbit coupling, which would split Au 5d."], "structure": {"cell": {"a": 4.668, "c": 22.854}, "sites": [["Sc", "6c", 0, 0, 0.2497], ["Mg", "3a", 0, 0, 0], ["Au", "6c", 0, 0, 0.1254], ["Au", "6c", 0, 0, 0.3782], ["Al", "3b", 0, 0, 0.5]], "relaxed_in": "r²SCAN", "starting_structure": "a calculated one from the Alexandria database"}, "values": {"filled_shells": {"Sc 3d": {"electrons_per_atom": 2.0, "centre_eV": -2.62, "lower_mark_eV": -6.2, "upper_mark_eV": -0.3}, "Au 5d": {"electrons_per_atom": 9.6, "centre_eV": -5.24, "lower_mark_eV": -6.3, "upper_mark_eV": -3.9}, "Al 3p": {"electrons_per_atom": 2.7, "centre_eV": -3.6, "lower_mark_eV": -7.0, "upper_mark_eV": -0.6}}, "states_at_the_fermi_level_per_eV_per_atom": 0.43, "mean_states_per_eV_per_atom_in_ranges_from_the_fermi_level": {"−1.5 to 0 eV": 0.41, "−0.3 to 0 eV": 0.38, "0 to 0.3 eV": 0.49, "0 to 1.5 eV": 0.39}, "shares_at_the_fermi_level_percent": {"Sc 3d": 51, "Al 3p": 11, "Au 5d": 10, "the rest": 28}, "states_at_the_fermi_level_per_eV_per_atom_of_its_element": {"Sc 3d": 0.88, "Au 5d": 0.086, "Al 3p": 0.39}}, "ground_state": {"method": "r²SCAN", "program": "our DFT code", "energy_above_hull_meV_per_atom": 31, "magnetic_order": "none"}, "notes_on_the_results": {"notes": ["Within 1.5 eV of the Fermi level the density of states, per eV and atom and averaged over about 0.1 eV, is highest (0.57) at the upper end of that range. Within 1.5 eV of the Fermi level it is lowest (0.28) at +0.75 eV."]}, "run_times": {"this_property": ["Our DFT code, r²SCAN single point with density of states (8 atoms, 9×9×9 k-mesh, 17×17×17 k-mesh for the density of states): 23 s on 16 vCPUs (AMD EPYC)."]}}